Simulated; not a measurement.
{"formula": "La8Pd5Au", "space_group": "I-4", "property": "Bader charges", "method": {"name": "r²SCAN, with Bader's analysis of the density", "program": "our DFT code", "known_error": "In our tests on over 100 crystals, our DFT code's and VASP's mean charges of an element differed by 0.01 e in the median, and by about 0.3 e at most, in perchlorates, where our DFT code's match a calculation with all the electrons."}, "notes": ["A Bader charge is not an oxidation state: in a salt it's usually smaller, and in an alloy it also counts how the atoms share the space.", "Our own script averages the atoms' charges, and gives any maximum of the density on a bond between two like atoms of a non-metal or metalloid to those atoms.", "Electrons between the atoms, as in an electride, count as an atom's unless the density has a maximum there.", "The values leave out spin–orbit coupling."], "values": {"mean_charges_e": {"La": 1.28, "Pd": -1.7, "Au": -1.73}, "mean_basin_volumes_Å3": {"La": 24.9, "Pd": 31.8, "Au": 34.8}}, "structure": {"cell": {"a": 9.271, "c": 9.137}, "sites": [["La", "8g", 0.0568, 0.3028, 0.9318], ["La", "8g", 0.0574, 0.1858, 0.3224], ["Pd", "2a", 0, 0, 0], ["Pd", "8g", 0.128, 0.253, 0.6247], ["Au", "2c", 0, 0.5, 0.25]], "relaxed_in": "r²SCAN", "starting_structure": "a calculated one from the Alexandria database"}, "ground_state": {"method": "r²SCAN", "program": "our DFT code", "energy_above_hull_meV_per_atom": 34, "magnetic_order": "none"}, "run_times": {"this_property": ["Our DFT code, r²SCAN single point with Bader charges (14 atoms, 256 k-points): 33 s on 16 vCPUs (Intel Xeon)."]}}